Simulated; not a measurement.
{"material": "amorphous SiO₂/largely crystalline HfO₂ with an oxide layer of 75% Ce and 25% Dy", "family": "dipole layers between amorphous silica and largely crystalline hafnia", "design": {"dopant": "Ce", "codopant": "Dy", "share": 25}, "added_cations_1e14_per_cm2": {"Ce": 5.44, "Dy": 1.81}, "method": "Learned potentials made this structure. NEP89 quenched the two films, and PET-MAD relaxed them, and then, with every mass set to 25 u, melted the middle of the stack at 5000 K, held it at 3200 K for 4.5 ps, cooled it to 1400 K in 9 ps and then to 100 K, and relaxed it. r²SCAN in our DFT code at 500 eV (PAW, Γ point, dipole correction) then relaxed it for up to 12 steps, towards 0.12 eV/Å. Atoms tagged 0 stayed where the potentials put them, and those tagged 2 moved as one body. The undoped stacks' and crystalline oxides' values were calculated beforehand in our DFT code, with the same PAW files. A threshold shift is the vacuum step of a blank, which is the same stack with a layer of HfO₂, less this stack's. The learned potential is poor for open 4f shells, so it melted Y in place of Dy, and only the DFT relaxation tells the two apart. There Dy is trivalent, with its 4f electrons held in the core, so their levels are left out of the gap.", "check_against_measurements": "This method missed its check: for six elements, differences between mean shifts were 0.32 V off, where 0.25 was allowed and predicting no change gives 0.44. That supports a large change's direction, and not its size. The other quantities are unchecked. No measured shift was compared for Ce. Measured with Dy alone, in other stacks: about −0.25 V from a 1 nm cap, of which an unknown share reached the interface (Van Elshocht et al., Journal of Vacuum Science and Technology B 27, 209, 2009).", "limits": "There is no silicon channel, gate metal or fixed charge, and the layer was put at the interface by hand. The potentials have no explicit long-range electrostatics. PET-MAD's energies favour large dipoles more than r²SCAN's do, so it probably exaggerates differences between layers. The slab's free faces can set its gap. The melt's height is fixed by an assumed volume for each oxide, which the added thickness mostly repeats.", "note": "This is one small glass. Its step scatters from glass to glass by 0.6 to 1.2 V, depending on the layer, so only the mean of many is a prediction. A state's shares are as our DFT code divides it among the atoms, and another division would give other shares.", "caution": "Some of these results are doubtful; see the notes after them.", "zero_of_the_shifts": "The blank only adds HfO₂ to HfO₂, which should shift nothing, yet its vacuum step lies 0.26 ± 0.05 V from that of the stack with no layer, for an unknown cause. So the zero of these shifts is unsure by about that much, and those from the blank were mostly more negative than the measured ones.", "threshold_shift_of_all_cells_V": {"mean": -0.391, "standard_error": 0.057, "cells": 126, "mean_from_the_stack_with_no_layer": -0.13}, "r2SCAN": {"vacuum_step_hafnia_less_silica_eV": -0.058, "slab_gap_eV": 0.403, "highest_filled_state_shares": {"O": 0.95, "Si": 0.0, "Hf": 0.05, "Ce": 0.0, "Dy": 0.0}, "lowest_empty_state_shares": {"O": 0.04, "Si": 0.0, "Hf": 0.0, "Ce": 0.96, "Dy": 0.0}, "threshold_shift_V": -1.442, "largest_force_left_eV_per_angstrom": 0.117, "dopants": {"Ce": {"effective_coordination_number": 4.71, "oxygen_bond_angstrom": 2.219, "share_of_its_oxygens_on_Si": 0.31, "share_of_its_oxygens_on_Hf": 0.73}, "Dy": {"effective_coordination_number": 5.25, "oxygen_bond_angstrom": 2.269, "share_of_its_oxygens_on_Si": 0.55, "share_of_its_oxygens_on_Hf": 0.55}}, "Si_O_Si_bridges": 40, "oxygens_on_one_Si": 16, "O_O_bonds": 0}, "structure_from_the_learned_potentials": {"cell_angstrom": [10.5, 10.5, 30.0], "elements": "O Si O O O O Si O O O Si O O O Si O O Si O Si O Si O O O Si O Si Si O Si Si O O O O Si O O O O O Si O O O O O Si Si Si Si O O O O O O O O Si O O Si Si Si O O Si O Si O O Hf O Hf Hf Hf Hf O Hf O Hf Hf O O Hf O Hf O Hf O Hf O O Hf O O O Hf O Hf O O O O O O O O O O Hf O O O O O O O O O O O Hf Hf Hf O Hf O O Hf O O O O Hf O Hf O Hf O O O O O O O Ce Dy Ce O O O O Dy O O Ce O Ce O O Ce O O Ce", "tags": "01010000100110100100010101110100001000111101111011010101101111101001001111221122122112121211222211111221222112212122211112221221111212111222212111111111111111111111111", "positions_angstrom": [[2.121, 7.28, 5.474], [6.583, 9.381, 9.996], [10.264, 1.556, 8.209], [2.066, 4.35, 15.666], [2.691, 8.242, 7.963], [8.355, 8.876, 7.028], [4.831, 10.38, 6.358], [0.05, 10.174, 6.248], [7.547, 5.363, 10.174], [6.27, 8.581, 8.596], [0.687, 0.964, 6.985], [5.504, 7.558, 13.382], [3.494, 0.799, 10.197], [10.127, 7.461, 5.845], [1.917, 8.249, 12.877], [0.096, 8.623, 8.261], [5.405, 4.219, 6.624], [5.979, 4.994, 10.207], [1.073, 3.748, 7.814], [0.381, 2.865, 8.968], [3.674, 9.359, 5.779], [9.008, 4.832, 10.566], [3.021, 3.514, 5.951], [9.903, 6.194, 10.516], [0.8, 4.905, 5.49], [1.615, 3.192, 11.652], [3.276, 7.721, 12.156], [9.189, 0.465, 15.1], [0.868, 6.426, 6.058], [8.046, 1.982, 11.459], [1.425, 3.586, 6.238], [3.498, 0.993, 8.58], [4.831, 1.484, 5.883], [4.603, 10.494, 7.95], [6.47, 0.547, 9.852], [6.742, 6.724, 6.866], [9.913, 8.779, 6.798], [4.023, 2.496, 8.182], [10.178, 6.812, 16.65], [1.333, 2.512, 10.197], [8.015, 8.22, 13.671], [7.126, 3.062, 13.821], [6.857, 8.356, 7.11], [5.224, 5.955, 11.323], [2.009, 8.588, 14.434], [9.621, 3.748, 9.53], [1.099, 9.573, 12.301], [1.055, 6.288, 7.676], [0.882, 6.244, 11.156], [6.484, 4.292, 14.655], [1.317, 7.613, 8.566], [6.85, 7.281, 14.221], [0.813, 2.128, 5.835], [7.373, 1.05, 18.655], [2.126, 0.716, 7.728], [2.411, 0.291, 15.933], [3.129, 2.728, 11.988], [6.137, 9.443, 6.114], [5.978, 3.345, 10.331], [1.638, 7.202, 10.087], [4.863, 7.461, 11.888], [3.522, 0.312, 12.96], [0.639, 2.53, 12.766], [5.452, 5.758, 7.237], [6.587, 1.875, 10.822], [3.242, 7.932, 6.446], [4.287, 6.706, 6.63], [5.444, 8.718, 11.019], [4.372, 2.923, 6.639], [5.309, 5.519, 8.844], [3.849, 1.294, 11.711], [4.289, 2.643, 17.642], [6.328, 3.69, 19.004], [10.045, 6.553, 18.722], [2.636, 3.321, 22.505], [4.386, 4.735, 22.991], [0.957, 3.111, 19.403], [4.422, 3.1, 19.686], [4.385, 9.982, 23.004], [6.14, 5.847, 22.711], [5.19, 8.175, 17.149], [9.634, 3.317, 22.509], [0.885, 4.732, 22.991], [9.518, 9.025, 20.349], [3.341, 7.393, 16.759], [2.635, 0.595, 22.708], [0.417, 3.575, 16.281], [4.384, 8.608, 24.476], [2.987, 0.968, 17.771], [7.882, 3.36, 24.464], [8.987, 2.698, 13.119], [4.462, 4.771, 20.858], [9.636, 2.066, 24.093], [2.635, 8.569, 22.521], [4.382, 3.363, 24.462], [0.887, 9.981, 23.004], [0.125, 4.502, 18.069], [7.294, 5.682, 14.115], [7.843, 4.671, 20.852], [2.678, 5.757, 20.354], [9.732, 2.271, 19.774], [7.888, 4.733, 22.994], [0.885, 6.167, 24.522], [8.196, 5.796, 18.089], [4.386, 0.924, 24.521], [6.133, 3.323, 22.507], [6.133, 8.57, 22.521], [2.677, 1.921, 19.64], [8.791, 7.172, 20.201], [0.886, 0.923, 24.523], [0.888, 3.361, 24.462], [9.032, 0.453, 13.426], [2.636, 7.314, 24.1], [6.304, 8.337, 18.873], [7.891, 6.167, 24.525], [9.635, 0.59, 22.713], [6.138, 0.595, 22.711], [4.292, 9.868, 20.81], [9.538, 4.485, 15.159], [8.031, 9.096, 10.622], [0.829, 9.756, 20.896], [9.637, 5.845, 22.707], [9.634, 8.566, 22.52], [4.386, 6.168, 24.52], [5.987, 10.186, 19.745], [7.884, 9.98, 23.006], [6.136, 2.071, 24.092], [3.83, 7.329, 20.036], [2.604, 8.891, 20.257], [5.537, 1.632, 20.346], [1.001, 4.608, 20.81], [2.636, 2.071, 24.09], [1.275, 7.139, 19.776], [2.634, 5.847, 22.706], [5.46, 1.463, 11.967], [9.978, 1.932, 15.159], [8.451, 5.838, 16.134], [7.886, 0.922, 24.526], [9.637, 7.313, 24.1], [0.886, 8.608, 24.476], [6.138, 7.316, 24.102], [5.355, 6.124, 17.779], [7.881, 8.607, 24.478], [2.851, 4.543, 18.79], [6.83, 7.328, 15.871], [4.926, 4.629, 14.778], [1.548, 4.808, 11.448], [5.218, 1.606, 15.347], [6.432, 2.024, 17.126], [9.344, 9.021, 12.228], [3.774, 5.113, 16.631], [7.709, 0.518, 15.712], [10.298, 9.863, 15.457], [0.756, 7.107, 12.535], [10.104, 8.629, 18.477], [1.261, 8.576, 16.644], [7.866, 10.092, 20.791], [7.072, 4.154, 16.189], [6.62, 6.044, 19.647], [4.91, 10.406, 17.957], [5.856, 0.169, 14.173], [1.242, 2.151, 17.522], [9.151, 4.344, 12.082], [1.568, 0.467, 14.101], [2.318, 9.655, 18.411], [5.232, 9.298, 15.45], [7.786, 2.54, 20.441]]}, "structure_after_r2SCAN": {"cell_angstrom": [10.5, 10.5, 30.0], "elements": "O Si O O O O Si O O O Si O O O Si O O Si O Si O Si O O O Si O Si Si O Si Si O O O O Si O O O O O Si O O O O O Si Si Si Si O O O O O O O O Si O O Si Si Si O O Si O Si O O Hf O Hf Hf Hf Hf O Hf O Hf Hf O O Hf O Hf O Hf O Hf O O Hf O O O Hf O Hf O O O O O O O O O O Hf O O O O O O O O O O O Hf Hf Hf O Hf O O Hf O O O O Hf O Hf O Hf O O O O O O O Ce Dy Ce O O O O Dy O O Ce O Ce O O Ce O O Ce", "tags": "01010000100110100100010101110100001000111101111011010101101111101001001111221122122112121211222211111221222112212122211112221221111212111222212111111111111111111111111", "positions_angstrom": [[2.121, 7.28, 5.474], [6.6, 9.358, 10.0], [10.264, 1.556, 8.209], [2.11, 4.25, 15.574], [2.691, 8.242, 7.963], [8.355, 8.876, 7.028], [4.831, 10.38, 6.358], [0.05, 10.174, 6.248], [7.548, 5.336, 10.176], [6.27, 8.581, 8.596], [0.687, 0.964, 6.985], [5.493, 7.473, 13.376], [3.5, 0.789, 10.19], [10.127, 7.461, 5.845], [1.94, 8.195, 12.836], [0.096, 8.623, 8.261], [5.405, 4.219, 6.624], [5.983, 4.96, 10.194], [1.073, 3.748, 7.814], [0.381, 2.865, 8.968], [3.674, 9.359, 5.779], [9.011, 4.81, 10.564], [3.021, 3.514, 5.951], [9.904, 6.174, 10.5], [0.8, 4.905, 5.49], [1.642, 3.178, 11.644], [3.291, 7.669, 12.111], [9.22, 0.363, 15.023], [0.868, 6.426, 6.058], [8.067, 1.956, 11.456], [1.425, 3.586, 6.238], [3.498, 0.993, 8.58], [4.831, 1.484, 5.883], [4.603, 10.494, 7.95], [6.478, 0.516, 9.862], [6.742, 6.724, 6.866], [9.913, 8.779, 6.798], [4.023, 2.496, 8.182], [10.244, 6.683, 16.55], [1.331, 2.5, 10.193], [7.99, 8.178, 13.602], [7.152, 2.996, 13.776], [6.857, 8.356, 7.11], [5.224, 5.902, 11.313], [2.049, 8.528, 14.389], [9.616, 3.738, 9.514], [1.133, 9.526, 12.266], [1.055, 6.288, 7.676], [0.884, 6.215, 11.136], [6.495, 4.227, 14.589], [1.317, 7.613, 8.566], [6.858, 7.212, 14.184], [0.813, 2.128, 5.835], [7.41, 0.912, 18.541], [2.126, 0.716, 7.728], [2.459, 0.175, 15.86], [3.167, 2.734, 11.957], [6.137, 9.443, 6.114], [5.99, 3.312, 10.306], [1.635, 7.192, 10.082], [4.879, 7.405, 11.873], [3.518, 0.289, 12.911], [0.69, 2.513, 12.771], [5.452, 5.758, 7.237], [6.612, 1.853, 10.819], [3.242, 7.932, 6.446], [4.287, 6.706, 6.63], [5.485, 8.679, 11.043], [4.372, 2.923, 6.639], [5.309, 5.519, 8.844], [3.871, 1.295, 11.694], [4.357, 2.463, 17.576], [6.379, 3.538, 18.894], [10.102, 6.425, 18.642], [2.72, 3.174, 22.403], [4.47, 4.588, 22.889], [1.015, 2.98, 19.312], [4.482, 2.954, 19.613], [4.47, 9.835, 22.902], [6.224, 5.7, 22.608], [5.218, 8.072, 17.113], [9.719, 3.17, 22.407], [0.97, 4.585, 22.889], [9.591, 8.891, 20.275], [3.375, 7.297, 16.694], [2.72, 0.448, 22.606], [0.478, 3.475, 16.204], [4.469, 8.461, 24.374], [3.032, 0.828, 17.71], [7.966, 3.212, 24.361], [9.031, 2.678, 13.129], [4.552, 4.64, 20.75], [9.721, 1.919, 23.99], [2.719, 8.422, 22.419], [4.466, 3.216, 24.359], [0.971, 9.834, 22.902], [0.189, 4.382, 17.98], [7.314, 5.617, 14.046], [7.896, 4.521, 20.741], [2.757, 5.628, 20.27], [9.791, 2.129, 19.66], [7.972, 4.586, 22.892], [0.97, 6.02, 24.419], [8.255, 5.661, 17.999], [4.471, 0.777, 24.419], [6.217, 3.176, 22.405], [6.218, 8.423, 22.419], [2.728, 1.785, 19.554], [8.852, 7.038, 20.112], [0.971, 0.776, 24.42], [0.973, 3.214, 24.359], [9.093, 0.389, 13.352], [2.72, 7.167, 23.998], [6.391, 8.186, 18.812], [7.976, 6.02, 24.422], [9.72, 0.443, 22.611], [6.222, 0.448, 22.608], [4.366, 9.726, 20.7], [9.537, 4.326, 15.072], [8.058, 9.067, 10.591], [0.905, 9.615, 20.79], [9.721, 5.698, 22.604], [9.718, 8.419, 22.417], [4.47, 6.021, 24.418], [6.062, 10.035, 19.65], [7.969, 9.833, 22.904], [6.22, 1.924, 23.989], [3.906, 7.188, 19.892], [2.679, 8.752, 20.176], [5.603, 1.485, 20.248], [1.076, 4.47, 20.698], [2.721, 1.924, 23.988], [1.35, 6.996, 19.664], [2.719, 5.7, 22.603], [5.477, 1.448, 11.958], [10.03, 1.81, 15.119], [8.504, 5.744, 16.051], [7.97, 0.774, 24.424], [9.722, 7.166, 23.998], [0.97, 8.461, 24.374], [6.222, 7.169, 24.0], [5.396, 6.008, 17.689], [7.966, 8.46, 24.375], [2.933, 4.4, 18.701], [6.884, 7.239, 15.829], [4.939, 4.547, 14.694], [1.571, 4.792, 11.427], [5.251, 1.501, 15.257], [6.491, 1.959, 17.041], [9.364, 8.974, 12.194], [3.813, 5.019, 16.576], [7.735, 0.417, 15.61], [10.324, 9.747, 15.366], [0.759, 7.067, 12.522], [10.156, 8.488, 18.387], [1.286, 8.461, 16.606], [7.947, 9.987, 20.68], [7.068, 4.081, 16.123], [6.678, 5.923, 19.58], [4.945, 10.212, 17.882], [5.858, 0.058, 14.094], [1.318, 2.044, 17.409], [9.178, 4.318, 12.074], [1.578, 0.38, 14.069], [2.347, 9.53, 18.331], [5.286, 9.181, 15.385], [7.837, 2.374, 20.375]]}, "notes_on_the_results": {"known_limit": "Where our DFT code holds a lanthanide's 4f shell in the core, it uses pslibrary's PAW files with an added f projector. That projector was set by agreement with VASP, so a repeat in VASP isn't wholly independent. "}, "run_times": ["melt and quench of 2 cells with the learned potential PET-MAD, 64 runs (167 atoms): 2,269 to 6,037 s each on 4 vCPUs (AMD EPYC, Intel Xeon).", "r²SCAN relaxation in our DFT code, 127 runs (167 atoms): 453 to 4,989 s each on 16 vCPUs (AMD EPYC, Intel Xeon).", "HSE06 single point in our DFT code, 4 runs (167 atoms): 740 to 1,771 s each on 16 vCPUs (Intel Xeon).", "r²SCAN relaxation in our DFT code, with no result as it passed its time limit: 21,604 s on 16 vCPUs (Intel Xeon)."]}